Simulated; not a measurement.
{"formula": "BaLa4S6", "space_group": "Cmcm", "property": "relaxed structure and formation energy", "method": {"name": "r²SCAN+rVV10", "program": "dft"}, "notes": ["A learned potential took the relaxation's first steps, and DFT finished it. No distortion of lower symmetry was looked for, except any that an order of spins or orbitals brings, so the crystal may be unstable against one.", "The hull is built from a list of measured and predicted phases of these elements, in the same method. Most of those were relaxed by a learned potential and then loosely by DFT, which in a few left the potential's cell as it was.", "The states at the Fermi level are averaged over about 0.1 eV.", "A label such as La1 counts that element's sites, in the structure's order.", "The formation energy is relative to bcc Ba, double hcp La and orthorhombic S₈.", "Our list of phases has no other structure of this formula, so none was compared."], "structure": {"cell": {"a": 4.179, "b": 13.794, "c": 21.059}, "sites": [["Ba", "4c", 0, 0.1589, 0.25], ["La", "8f", 0, 0.0949, 0.6301], ["La", "8f", 0, 0.3625, 0.5414], ["S", "4a", 0, 0, 0], ["S", "4c", 0, 0.8221, 0.25], ["S", "8f", 0, 0.2693, 0.0876], ["S", "8f", 0, 0.4586, 0.6612]], "relaxed_in": "r²SCAN+rVV10", "before_relaxation": {"source": "a calculated one from the Alexandria database", "space_group": "Cmcm", "cell": {"a": 4.19, "b": 13.858, "c": 21.237}, "sites": [["Ba", "4c", 0, 0.1576, 0.25], ["La", "8f", 0, 0.0961, 0.6298], ["La", "8f", 0, 0.3632, 0.5415], ["S", "4a", 0, 0, 0], ["S", "4c", 0, 0.8223, 0.25], ["S", "8f", 0, 0.2697, 0.0862], ["S", "8f", 0, 0.4601, 0.6601]]}}, "values": {"formation_energy_eV_per_atom": -2.464, "energy_above_hull_meV_per_atom": 41, "cohesive_energy_eV_per_atom": 5.88, "band_gap_eV": 0.0, "states_at_fermi_level_per_eV_per_atom": 0.33, "unenhanced_sommerfeld_coefficient_mJ_per_K2_per_mol_of_atoms": 0.77, "density_g_per_cm3": 4.84, "volume_Å3_per_atom": 27.59, "magnetic_order": "none", "dimensions_of_bonding": 3, "is_polar": false, "nearest_neighbours_Å": {"La–S": 2.77, "Ba–S": 3.07}, "neighbours": {"Ba": "8 S (2 at 3.07, 4 at 3.24 and 2 at 3.74 Å)", "La1": "6 S at 2.77 to 3.04 Å [LaS₆ octahedron, angles 86 to 94°]", "La2": "6 S at 2.85 to 3.01 Å [LaS₆ octahedron]", "S1": "6 La (4 at 2.95 and 2 at 3.04 Å)", "S2": "2 La at 2.77 Å (131° apart) and 2 Ba at 3.07 Å", "S3": "5 La (4 at 2.94 and 1 at 3.01 Å) and 1 Ba at 3.74 Å", "S4": "3 La (1 at 2.85 and 2 at 2.89 Å) and 2 Ba at 3.24 Å"}, "lowest_mixture_of_other_formulas": [{"formula": "BaLa2S4", "space_group": "Pnma", "share_of_atoms": 0.636, "formation_energy_eV_per_atom": -2.527, "structure_is_by_analogy": true}, {"formula": "LaS", "space_group": "Fm-3m", "share_of_atoms": 0.364, "formation_energy_eV_per_atom": -2.466, "structure_is_from": "the Materials Project"}], "energy_above_that_mixture_meV_per_atom": 41}, "notes_on_the_results": {"notes": ["Through its 8 S, Ba shares faces with 2 Ba, edges with 10 La, and corners with 6 La. Through its 6 S, La1 shares edges with 3 Ba and 7 La, and corners with 2 Ba and 4 La (La–S–La 131 to 180°). Through its 6 S, La2 shares edges with 2 Ba and 10 La, and corners with 1 Ba and 4 La (La–S–La 178 to 180°).", "The relaxed crystal is itself among the listed phases, one from Alexandria.", "No lower state came from starting with parallel or opposed spins."], "on_the_method": {"known_error": "On compounds with a large volume per atom in our tests, it missed measured formation enthalpies by 0.06 eV per atom and volumes by 1.7% on average. Its competing phases and elements may have used any of our builds. Put on one zero, their energies agreed within 0.13 meV per atom in nine of ten, but about one magnetic run in fifty ended in another state."}}, "run_times": {"relaxation_and_ground_state": ["The learned potential PET-MAD, first guess at the structure, which DFT may not use (22 atoms): 11 s on 4 vCPUs (Intel Xeon).", "r²SCAN+rVV10 single point, 14 runs: from 10 s (22 atoms, 54 k-points, light settings) to 44 s (44 atoms, 48 k-points, spin-polarised, light settings) on 16 vCPUs (AMD EPYC), summing to 4.5 min.", "r²SCAN+rVV10 relaxation (22 atoms, 96 k-points, 6 steps): 32 s on 16 vCPUs (AMD EPYC).", "r²SCAN+rVV10 single point with band energies (22 atoms, 80 k-points, bands at 90 k-points): 42 s on 16 vCPUs (AMD EPYC).", "Together these used 92 vCPU-minutes."]}}